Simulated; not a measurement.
{"formula": "CuAgAu", "space_group": "C2/m", "property": "electric field gradients and quadrupole couplings", "method": {"name": "r²SCAN", "program": "dft", "known_error": "These runs use's own PAW data, which differ from the ground state's."}, "notes": ["The gradients are for atoms at rest. Vzz is the tensor's principal value of largest size. A coupling is the size of eQVzz/h, for the isotope's tabulated quadrupole moment Q (Stone, IAEA, INDC(NDS)-0833, 2021).", "Spin–orbit coupling is left out, which can move the gradients at and beside Au. In our tests it moved some heavy elements' by next to nothing, and Bi's in Bi₂Se₃ by over half."], "caution": "Some of these results are doubtful; see the notes after them.", "structure": {"cell": {"a": 9.357, "b": 2.829, "c": 7.645, "beta": 113.81}, "sites": [["Cu", "4i", 0.1827, 0, 0.0831], ["Ag", "4i", 0.1642, 0, 0.5892], ["Au", "4i", 0.4975, 0, 0.7821]], "relaxed_in": "r²SCAN", "starting_structure": "a calculated one from the Alexandria database"}, "values": {"sites": {"Cu": {"Vzz_1e21_V_per_m2": 0.75, "asymmetry": 0.48, "isotope": "63Cu", "quadrupole_coupling_size_MHz": 3.97, "highest_NQR_line_MHz": 2.06}, "Ag": {"Vzz_1e21_V_per_m2": 1.53, "asymmetry": 0.49}, "Au": {"Vzz_1e21_V_per_m2": 6.8, "asymmetry": 0.77, "Vzz_axis": "along c", "isotope": "197Au", "quadrupole_coupling_size_MHz": 90.0, "highest_NQR_line_MHz": 49.2}}}, "ground_state": {"method": "r²SCAN", "program": "dft", "energy_above_hull_meV_per_atom": 30, "magnetic_order": "none"}, "notes_on_the_results": {"notes": ["By Löwdin's projections in the DFT code, Au's d orbitals hold 9.77 electrons, and dxy + dx²−y² − (dxz + dyz)/2 − dz² is −0.02, with z along the axis of Vzz. These counts move charge from anions to cations, so they compare only between sites with like neighbours, and to about 0.03 electron. A positive imbalance makes Vzz more positive, but uneven p orbitals, which aren't counted, often outweigh it.", "The gradient at Au is less sure than the known error says. Those of linear gold(I) were 11 to 38% too small, and those of square-planar gold(III) up to 1.9 mm/s off, most of all where the measured one is near zero.", "At Cu and Ag, a coarser mesh of k-points may change the gradient by up to a quarter, or by 0.04 × 10²¹ V/m² where it is small."]}, "run_times": {"this_property": ["r²SCAN single point with electric field gradients (6 atoms, 4,500 k-points): 80 s on 16 vCPUs (Intel Xeon).", "r²SCAN single point with electric field gradients on a coarser k-mesh as a check (6 atoms, 2,100 k-points): 56 s on 4 vCPUs (Intel Xeon).", "r²SCAN single point (6 atoms, 972 k-points): 53 s on 4 vCPUs (AMD EPYC).", "Together these used 29 vCPU-minutes."]}}